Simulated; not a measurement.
{"formula": "Mg2B2O5", "space_group": "P-1", "property": "refractive index and optical absorption", "method": {"name": "r²SCAN by independent particles, moved to HSE06's gap, without excitons, local fields, phonons or spin–orbit coupling", "program": "dft", "known_error": "In our tests on 54 crystals with direct gaps over 1.2 eV, it missed the refractive index measured below the gap by 3% on average, while Abbe numbers were about a quarter too high, and absorption near the edge was often only half the measured."}, "notes": ["The onsets share the error of HSE06's gap. In our tests on 19 crystals other than halides to which it gave over 6 eV, HSE06 missed the measured gap, mostly an edge of absorption, by 0.65 eV on average, and was usually too narrow.", "The remaining notes are on the crystal's structure and ground state.", "The gap in r²SCAN is typically 20 to 30% too narrow, by our tests."], "structure": {"cell": {"a": 3.111, "b": 6.161, "c": 9.203, "alpha": 104.43, "beta": 90.28, "gamma": 92.09}, "sites": [["Mg", "2i", 0.2314, 0.2098, 0.3543], ["Mg", "2i", 0.2655, 0.6271, 0.8973], ["B", "2i", 0.1642, 0.1205, 0.8308], ["B", "2i", 0.1996, 0.6817, 0.3569], ["O", "2i", 0.0631, 0.8618, 0.3001], ["O", "2i", 0.2356, 0.3042, 0.9466], ["O", "2i", 0.2419, 0.4776, 0.2583], ["O", "2i", 0.2706, 0.7248, 0.5053], ["O", "2i", 0.277, 0.9069, 0.8197]], "relaxed_in": "r²SCAN", "starting_structure": "a measured one from the Crystallography Open Database"}, "values": {"refractive_index_at_long_wavelengths": 1.62, "electronic_permittivity": 2.61, "refractive_index_at_589_nm": 1.63, "refractive_index_at_589_nm_by_polarisation": {"at 29° from a": 1.58, "at 42° from c": 1.64, "at 46° from b": 1.66}, "birefringence_at_long_wavelengths": 0.077, "birefringence_at_589_nm": 0.079, "abbe_number": 80, "onset_of_direct_absorption_at_1_per_μm_eV": 7.46, "onset_above_band_gap_eV": 0.28, "onset_of_direct_absorption_at_10_per_μm_eV": 8.8, "direct_absorption_at_589_nm_per_μm": 0, "efficiency_of_an_ideal_solar_cell_0.5_μm_thick_by_direct_absorption_percent": 0.0}, "measured": ["Measured on Mg2B2O5 (suanite, P21/c): refractive index 1.639 (at 589 nm, biaxial crystal)."], "ground_state": {"method": "r²SCAN", "program": "dft", "energy_above_hull_meV_per_atom": 0, "magnetic_order": "none"}, "notes_on_the_results": {"notes": ["Every transition is moved up by 1.13 eV, which makes the least direct gap 7.27 eV, as in HSE06. The band gap in HSE06 is 7.17 eV, and without phonons nothing is absorbed between the two.", "The transition across r²SCAN's least direct gap, at Γ, is allowed: its Kane energy 2|p|²/m is 1.1 eV, as a mean over polarisations.", "Some polarisation reaches 1 per μm at 7.29 eV, and at 8.36 eV all of them do, a spread of 1.07 eV.", "Up to 14 eV, the mean ε₂, smoothed, has peaks of 3.4 at 10.2 eV and 2.7 at 12.1 eV."]}, "run_times": {"this_property": ["HSE06 single point with band energies (18 atoms, 30 k-points, bands at 1 k-point): 23 s on 16 vCPUs (AMD EPYC).", "r²SCAN single point with independent-particle optics, 2 runs (18 atoms, 108 k-points): 7 s (1 k-point for the optics, 32 empty bands) and 67 s (46 empty bands) on 16 vCPUs (AMD EPYC).", "Together these used 26 vCPU-minutes."]}}